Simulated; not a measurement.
{"formula": "SrO", "space_group": "Fm-3m", "property": "point defect", "of": {"defect": "La on Sr's site"}, "method": {"name": "r²SCAN supercell at one k-point, searched from several starting structures in PBEsol, corrected for its size, and set against HSE06's band edges", "program": "VASP 6.6.1, with our DFT code for the band edges and the permittivity, and pydefect 0.10.1 for the correction", "known_error": "Twenty donors' levels were 0.15 eV from measured ones on average, but the seven deeper than 0.1 eV were 0.4 off and the worst 1.4; formation energies were 0.5 eV off for Schottky and Frenkel pairs, nearly all in halides, and a like calculation of neutral oxygen vacancies was 0.8 eV off."}, "notes": ["Charges from +1 to −1 were calculated, in a supercell of 54 atoms whose images lie 10.9 Å apart. There, at one mean-value k-point, away from Γ, VASP relaxed seven defect structures with PBEsol, and then, with r²SCAN, the best at each charge that the defect held. A relaxation stops, often at its first step in the second functional, once it is predicted to gain under 4 meV more in the first or 8 meV in the second, and that gain is counted. One that runs out of steps may have up to 50 meV left. The size correction (after Kumagai and Oba) uses a static permittivity of 17.0.", "Where La has a partly filled d or f shell, its levels are less sure, since r²SCAN misplaces such a shell.", "A DX centre isn't ruled out, since the search has missed that deep state of charge −1 in other such donors. Only the nearest neighbours are listed, so longer bonds may be left out. HSE06 often makes so wide a gap too narrow, by a few tenths of an eV or, in the widest, by over 2 eV, so levels may lie further from one edge or both than is given, and one just inside the true gap may be missed. The edges' error also passes into the formation energies of charged states, and of those with a shallow or localised carrier.", "The remaining notes are on the crystal's structure and ground state.", "The gap in r²SCAN is typically 20 to 30% too narrow, by our tests."], "caution": "The crystal's structure or ground state is in some doubt; see the notes after the results.", "values": {"host_band_gap_eV": 4.8, "stable_charges": [1, 0], "transition_levels": [{"charges": "+1/0", "above_valence_band_eV": 4.77, "below_conduction_band_eV": 0.02, "kind": "shallow donor"}], "formation_energy_with_fermi_level_at_valence_band_top_eV": {"+1": -4.04, "0": 0.73}, "formation_energy_with_fermi_level_in_mid_gap_eV": -1.64, "growth_for_these_energies": {"favours_the_defect": "most", "chemical_potentials_from_elements_at_0_K_eV": {"La": -0.28, "Sr": 0.0}, "in_equilibrium_with": ["elemental Sr", "solid La₂O₃ from the Materials Project"]}}, "structure": {"cell": {"a": 5.16}, "sites": [["Sr", "4a", 0, 0, 0], ["O", "4b", 0.5, 0.5, 0.5]], "relaxed_in": "r²SCAN", "starting_structure": "a measured one from the Crystallography Open Database"}, "ground_state": {"method": "r²SCAN", "program": "our DFT code", "energy_above_hull_meV_per_atom": 0, "magnetic_order": "none"}, "notes_on_the_results": {"notes": ["Aligned by the mean electrostatic potential, HSE06's valence-band top lies 0.74 eV below r²SCAN's, and its conduction-band bottom 0.31 eV above r²SCAN's, whose gap is 3.75 eV with the supercell's settings. Unless it is said below, a deep level stays put while those edges move, so its depth changes by that edge's shift.", "The level (+1/0) is shallow: no deeper state of its electron was found by a search that began in PBEsol, and a hydrogen-like model with a calculated band mass of 0.51 free-electron masses binds it by roughly 0.024 eV.", "At a charge of +1, it has 6 O at 2.47 Å, where Sr had 6 O at 2.58 Å.", "O₂ is taken as no richer than at 1000 K and 1 bar, and all else is at 0 K. With the Fermi level less than 4.04 eV above the valence-band top its energy is below zero, so it would form until it had pushed the Fermi level back.", "The remaining notes are on the crystal's structure and ground state.", "Learned potentials relaxed some other structures of this formula and put them higher, and DFT didn't calculate them, so one may still be lower."]}, "run_times": {"this_property": ["Our DFT code, r²SCAN single point (2 atoms, 7×7×7 k-mesh): 2 s on 4 vCPUs (AMD EPYC).", "Our DFT code, HSE06 single point with band energies (2 atoms, 5×5×5 k-mesh, bands at 2 k-points): 4 s on 16 vCPUs (AMD EPYC).", "Our DFT code, r²SCAN single point with band energies (2 atoms, 8×8×8 k-mesh, bands at 4 k-points): 2 s on 4 vCPUs (AMD EPYC).", "Our DFT code, r²SCAN DFPT Γ-point phonons, permittivity and Born charges with their ground state (2 atoms, 7×7×7 k-mesh, 7×7×7 k-mesh for the density and further k-points of its own for the field's response): 7 s on 4 vCPUs (AMD EPYC).", "pydefect, finite-size charge corrections, 6 runs: 2 s each on 4 vCPUs (Intel Xeon), summing to 12 s.", "Its runs, timed or not, include those on the perfect crystal, and any on an element, but not those behind its hull of competing phases."]}}